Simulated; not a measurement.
{"formula": "Sn2Sb2Te5", "space_group": "P-3m1", "property": "refractive index and optical absorption", "method": {"name": "r²SCAN with spin–orbit coupling, by independent particles, with the shift that would give HSE06's gap without the coupling, and without excitons, local fields or phonons", "program": "dft"}, "notes": ["Optical spectrum by independent particles, in the DFT code with r²SCAN and spin–orbit coupling, on the structure that r²SCAN+rVV10 relaxed, without excitons, local fields or phonons. Each transition is smeared by 0.1 eV, which limits how well an onset is placed.", "The remaining notes are on the crystal's structure and ground state.", "Without spin–orbit coupling, a narrow gap in r²SCAN+rVV10 of a compound of Sb, Te, Hg or Tl can be too wide as well as too narrow.", "With spin–orbit coupling a gap in r²SCAN+rVV10 is usually too narrow, so it needn't be nearer the real one than the gap without."], "caution": "Some of these results are doubtful; see the notes after them.", "structure": {"cell": {"a": 4.369, "c": 17.587}, "sites": [["Sn", "2d", "1/3", "2/3", 0.1076], ["Sb", "2c", 0, 0, 0.3246], ["Te", "1a", 0, 0, 0], ["Te", "2d", "1/3", "2/3", 0.4179], ["Te", "2d", "1/3", "2/3", 0.7872]], "relaxed_in": "r²SCAN+rVV10", "starting_structure": "a calculated one, made by putting other elements into a structure from the Materials Project or the Crystallography Open Database and relaxing it with the learned potential PET-OMat"}, "values": {"refractive_index_at_589_nm": null, "onset_of_direct_absorption_at_1_per_μm_eV": null}, "ground_state": {"method": "r²SCAN+rVV10", "program": "dft", "energy_above_hull_meV_per_atom": 2, "magnetic_order": "none"}, "notes_on_the_results": {"notes": ["Since the unshifted direct gap with the coupling is so narrow, none of the figures in these notes is given as a value.", "Every transition is moved up by 0.08 eV, which without the coupling would make the least direct gap 0.44 eV, as in HSE06. The coupling narrows r²SCAN's least direct gap by 0.33 eV, to 0.03 eV, which the shift makes 0.11 eV. The band gap is taken as 0.11 eV too, since the change in r²SCAN's would leave the one in HSE06 at 0.16 eV, above that direct gap.", "Averaged over polarisations, absorption reaches 1 per μm (10⁴ cm⁻¹) at 0.11 eV, which is at the band gap of 0.11 eV, and 10 per μm at 0.73 eV. At 589 nm (2.10 eV) it is 118 per μm.", "Some polarisation reaches 1 per μm at 0.11 eV, and at 0.51 eV all of them do, a spread of 0.40 eV. By axis, it is first reached at 0.11 eV across c and 0.51 eV along c.", "Up to 7 eV, the mean ε₂ has a peak of 66 at 1.5 eV.", "With the ions held, the mean permittivity is 84.50 in the static limit, for a long-wave index of 9.19 and a birefringence of 3.254. At 589 nm the mean refractive index is 3.72 (3.58 across c and 4.00 along c), with a birefringence of 0.422. That photon's energy lies above the direct gap, so the index there is the real part of a complex one, and can change fast with the wavelength. The mean index doesn't rise from 656 nm to 486, where it is 4.88 and 2.77, so it has no Abbe number.", "Sunlight (AM1.5G) offers 69.0 mA/cm² above the band gap of 0.11 eV, of which a film 500 nm thick on a mirror, with no reflection at its front, absorbs 68.8. With only the radiative loss of a perfect absorber with that gap, the film's efficiency would be 0.2%.", "Without the coupling, by the same functional and shift, absorption would reach 1 per μm at 0.51 eV, which is 0.07 eV above its band gap of 0.44 eV; the spread between polarisations would be 0.10 eV; at 589 nm the absorption would be 116 per μm and the index 3.97; the film's efficiency would be 11.7%.", "Local fields would lower the index and the absorption most for light polarised perpendicular to its layers. The shift exceeds the unshifted direct gap with the coupling, so the strength of the absorption near the edge is uncertain. With the coupling the unshifted direct gap is under 0.15 eV. In this sum one k-point at so narrow a gap stands for its whole cell of the mesh, or is missed, so the absorption near the edge and the permittivity can be out several times over."], "on_the_method": {"known_error": "Our tests don't cover a spectrum that fails its checks."}}, "run_times": {"this_property": ["r²SCAN single point, 2 runs (9 atoms): 7 s (36 k-points) and 11 s (225 k-points) on 4 vCPUs (AMD EPYC).", "r²SCAN single point with band energies, 4 runs (9 atoms, 98 k-points): from 10 s (bands at 14 k-points) to 19 s (bands at 72 k-points) on 4 vCPUs (AMD EPYC), summing to 56 s.", "HSE06 single point with band energies (9 atoms, 72 k-points, bands at 7 k-points): 51 s on 16 vCPUs (AMD EPYC).", "r²SCAN+SOC single point with band energies (9 atoms, 72 k-points, with a search for the band edges over many further k-points): 14 s on 16 vCPUs (AMD EPYC).", "r²SCAN+SOC ground state and band symmetries (9 atoms, 72 k-points): 50 s on 16 vCPUs (AMD EPYC).", "r²SCAN+SOC single point with independent-particle optics (9 atoms, 144 k-points, 3,888-point k-mesh for the optics, 102 empty bands): 19 min on 32 vCPUs (AMD EPYC).", "r²SCAN single point with independent-particle optics (9 atoms, 144 k-points, 3,888-point k-mesh for the optics, 51 empty bands): 2.8 min on 16 vCPUs (AMD EPYC).", "r²SCAN single point with independent-particle optics (9 atoms, 144 k-points, 51 empty bands): 3.5 min on 4 vCPUs (AMD EPYC).", "Together these used 12 vCPU-hours."]}}